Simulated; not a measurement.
{"formula": "Sr6AuN", "space_group": "C2/m", "property": "one free layer's structure and bands, and the energy to peel it off the crystal", "method": {"name": "r²SCAN+rVV10", "program": "dft", "known_error": "Layers with moments or a Hubbard U are all but untested against measurement, and in our tests of r²SCAN+rVV10 on others its exfoliation energies lay within the wide scatter of measurements for three crystals and 35% under the one measurement for a fourth, and of gapless layers only graphene has been compared, whose work function it put 0.3 eV too low."}, "notes": ["The layer's values leave out spin–orbit coupling.", "The free layer keeps the order of spins that it has within the crystal, and no other was tried.", "r²SCAN can give a metal moments that the real one lacks, so the layer's may be false, and so may the bands that it has with them.", "The layer was relaxed with about 14 Å of vacuum between its images, keeping its symmetry, and wasn't tested for distortions or unstable vibrations. Its cell is converged to about 0.3% by its stress, with any steps made between relaxations in fixed cells.", "The space group and the ground state are the bulk crystal's, as are the sizes of the errors in the later notes, though their warnings about the method hold for the layer too."], "caution": "Some of these results are doubtful; see the notes after them.", "values": {"exfoliation_energy_meV_per_Å2": 50.9, "exfoliation_energy_meV_per_atom": 317, "layer_band_gap_eV": 0.0, "layer_states_at_fermi_level_per_eV_per_atom": 0.56, "layer_work_function_eV": 2.81, "layer_magnetic_order": "ferromagnetic", "layer_net_moment_μB_per_formula_unit": 1.08, "layer_thickness_between_outermost_nuclei_Å": 3.68, "layer_strain_when_freed_percent": {"least": -2.7, "greatest": 1.3}, "layer_spacing_in_the_crystal_Å": 6.24, "shortest_contact_between_layers_Å": 4.39}, "structure": {"free_layer": {"layer_group_in_its_standard_setting": "cmmm", "cell": {"a": 7.143, "b": 7.143, "gamma": 105.31}, "columns": ["element", "x", "y", "height_Å"], "atoms": [["Sr", 0.2803, 0.2803, -1.839], ["Sr", 0.7197, 0.7197, -1.839], ["Sr", 0.2687, 0.7313, 0.0], ["Sr", 0.7313, 0.2687, 0.0], ["Sr", 0.2803, 0.2803, 1.839], ["Sr", 0.7197, 0.7197, 1.839], ["Au", 0.0, 0.0, 0.0], ["N", 0.5, 0.5, 0.0]], "relaxed_in": "r²SCAN+rVV10"}, "bulk_crystal": {"cell": {"a": 7.333, "b": 12.471, "c": 7.11, "beta": 106.8}, "sites": [["Sr", "4i", 0.2569, 0, 0.7091], ["Sr", "8j", 0.2016, 0.3504, 0.7348], ["Au", "2a", 0, 0, 0], ["N", "2d", 0, 0.5, 0.5]], "relaxed_in": "r²SCAN+rVV10", "starting_structure": "a calculated one from the Alexandria database"}}, "ground_state": {"method": "r²SCAN+rVV10", "program": "dft", "energy_above_hull_meV_per_atom": 60, "magnetic_order": "ferromagnetic", "kind_of_order_is_decided_in_this_method": false}, "notes_on_the_results": {"notes": ["Those differ slightly, which adds to the error of any difference between the runs, and can by itself fail a check.", "The shortest contact between the crystal's layers is Sr–Sr, which may be partly a chemical bond, unlike those in the van der Waals crystals of our tests.", "The remaining notes are on the crystal's structure and ground state.", "The magnetic order is undecided, since no order with opposed spins was tried. DFT often gives a metal weak moments that the real one lacks, so this one's may not be real."]}, "run_times": {"this_property": ["r²SCAN+rVV10 single point, 6 runs (8 atoms, 704 k-points, spin-polarised): 90 s to 3.8 min each on 16 vCPUs, summing to 17 min.", "r²SCAN+rVV10 single point, 3 runs (8 atoms, 64 k-points, spin-polarised, cell with vacuum): 5.2 to 12 min each on 16 vCPUs (Intel Xeon), summing to 23 min.", "r²SCAN+rVV10 relaxation in a fixed cell, 9 runs (8 atoms, 64 k-points, spin-polarised, cell with vacuum): from 6.0 min (3 steps) to 27 min (6 steps) on 16 vCPUs, summing to 2.2 h.", "r²SCAN+rVV10 relaxation in a fixed cell, with its SCF unconverged, 4 runs (8 atoms, 64 k-points, spin-polarised, cell with vacuum): from 7.7 min (1 step) to 20 min (2 steps) on 16 vCPUs (Intel Xeon), summing to 58 min.", "r²SCAN+rVV10 single point with band energies, 2 runs (8 atoms, 64 k-points, bands at 59 k-points, spin-polarised, cell with vacuum): 3.7 to 11 min each on 16 vCPUs (Intel Xeon).", "Together these used 65 vCPU-hours."]}}